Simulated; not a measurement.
{"formula": "AgInSeS", "space_group": "I2_12_12_1", "property": "Seebeck coefficient against doping and temperature", "of": {"carriers": "electrons"}, "method": {"name": "Boltzmann equation at a constant relaxation time, on r²SCAN's bands with spin–orbit coupling and without rVV10", "program": "The DFT code and BoltzTraP2 26.3.1", "known_error": "In our tests on 18 doped crystals with gaps under 1 eV in r²SCAN, it missed 76 measured coefficients by 24 μV/K in the median, and nine in ten by under 100."}, "notes": ["BoltzTraP2 interpolated the bands from 189 k-points that symmetry leaves distinct, and misses further points near the edges by about 1 meV.", "Each mass is that of one parabolic band with as many electrons and the same conductivity or Seebeck coefficient. Those are of the electrons alone, and count the undoped crystal's own among them.", "The values without an axis are for grains of all orientations side by side.", "While one sign of carrier conducts, the coefficient depends on how the relaxation time changes with energy, and not on its length. The second set of values has scattering in proportion to the density of states, which in doped crystals missed measurements by more, nearly always falling short, and sometimes had the wrong sign.", "The highest power factor is sought among the dopings of 10¹⁷ to 10²¹ per cm³ that give the coefficient the carriers' own sign, and leave the Fermi level within 0.5 eV of the gap.", "Doping only moves the Fermi level in the static crystal's bands, which is crude at 10²¹ per cm³. Phonon drag and polarons are left out, and whether the crystal can be so doped or so heated isn't calculated.", "The remaining notes are on the crystal's structure and ground state.", "r²SCAN+rVV10 puts Cu's and Ag's filled d levels too high, so such a compound's gap is typically 0.6 to 1.1 eV too narrow, and can close."], "caution": "Some of these results are doubtful; see the notes after them.", "values": {"net_doping_per_cm3": [1e+18, 1e+19, 1e+20, 1e+21], "seebeck_coefficient_microvolt_per_K": {"300 K": [-213, -73, -23, null], "600 K": [-306, -136, -46, null], "900 K": [-319, -185, -69, null]}, "seebeck_coefficient_with_scattering_by_density_of_states_microvolt_per_K": {"300 K": [-160, -35, -2, null], "600 K": [-242, -78, -6, null], "900 K": [-276, -117, -12, null]}, "seebeck_coefficient_by_axis_microvolt_per_K": {"a": {"300 K": [-213, -73, -23, null], "600 K": [-306, -136, -46, null], "900 K": [-320, -185, -69, null]}, "b": {"300 K": [-214, -74, -24, null], "600 K": [-308, -137, -47, null], "900 K": [-319, -187, -70, null]}, "c": {"300 K": [-212, -72, -23, null], "600 K": [-304, -134, -46, null], "900 K": [-318, -183, -68, null]}}, "conductivity_over_relaxation_time_1e18_per_ohm_m_s": {"300 K": [0.24, 2.0, 12, null], "600 K": [0.21, 1.9, 12, null], "900 K": [0.24, 1.7, 11, null]}, "conductivity_over_relaxation_time_by_axis_1e18_per_ohm_m_s": {"a": {"300 K": [0.25, 2.1, 12, null], "600 K": [0.22, 1.9, 12, null], "900 K": [0.25, 1.8, 12, null]}, "b": {"300 K": [0.21, 1.8, 11, null], "600 K": [0.19, 1.7, 11, null], "900 K": [0.22, 1.5, 11, null]}, "c": {"300 K": [0.26, 2.1, 12, null], "600 K": [0.22, 2.0, 12, null], "900 K": [0.25, 1.8, 12, null]}}, "undoped_seebeck_coefficient_microvolt_per_K": {"600 K": -424, "900 K": -292}, "undoped_seebeck_coefficient_with_scattering_by_density_of_states_microvolt_per_K": {"600 K": -530, "900 K": -337}, "undoped_seebeck_coefficient_by_axis_microvolt_per_K": {"a": {"600 K": -440, "900 K": -295}, "b": {"600 K": -422, "900 K": -286}, "c": {"600 K": -412, "900 K": -295}}, "undoped_conductivity_over_relaxation_time_1e18_per_ohm_m_s": {"600 K": 0.0075, "900 K": 0.12}, "undoped_conductivity_over_relaxation_time_by_axis_1e18_per_ohm_m_s": {"a": {"600 K": 0.0077, "900 K": 0.13}, "b": {"600 K": 0.0067, "900 K": 0.11}, "c": {"600 K": 0.0081, "900 K": 0.13}}, "undoped_carriers_of_each_sign_per_cm3": {"600 K": 3.1e+16, "900 K": 5.9e+17}, "fermi_level_above_the_conduction_band_bottom_eV": {"300 K": [0.01, 0.14, 0.47, null], "600 K": [-0.05, 0.11, 0.46, null], "900 K": [-0.11, 0.08, 0.45, null]}, "conductivity_mass_in_electron_masses": {"300 K": [0.12, 0.14, 0.24, null], "600 K": [0.14, 0.15, 0.24, null], "900 K": [0.15, 0.17, 0.25, null]}, "seebeck_mass_in_electron_masses": {"300 K": [0.11, 0.12, 0.17, null], "600 K": [0.12, 0.12, 0.17, null], "900 K": [0.12, 0.13, 0.17, null]}, "highest_power_factor_over_relaxation_time_1e10_W_per_m_K2_s": {"300 K": 1.2, "600 K": 3.4, "900 K": 6.2}, "doping_at_that_power_factor_per_cm3": {"300 K": 3e+18, "600 K": 1e+19, "900 K": 2e+19}, "seebeck_coefficient_at_that_power_factor_microvolt_per_K": {"300 K": -132, "600 K": -131, "900 K": -132}, "gap_of_these_bands_eV": 0.64}, "structure": {"cell": {"a": 5.875, "b": 6.081, "c": 11.544}, "sites": [["Ag", "4c", 0, 0.25, 0.1054], ["In", "4c", 0, 0.25, 0.6253], ["Se", "4a", 0.757, 0, 0.25], ["S", "4b", 0.25, 0.9792, 0]], "relaxed_in": "r²SCAN+rVV10", "starting_structure": "a calculated one from the Materials Project"}, "ground_state": {"method": "r²SCAN+rVV10", "program": "dft", "energy_above_hull_meV_per_atom": 5, "magnetic_order": "none"}, "notes_on_the_results": {"notes": ["The undoped crystal's own electrons and holes change the coefficient by 10 μV/K or more up to 10¹⁸ per cm³ at 900 K, and the second set's often at heavier doping and lower temperature too. Those values hang on the gap, and on giving electrons and holes the same relaxation time. r²SCAN usually makes a gap too narrow. HSE06 gives these bands a gap of 1.23 eV.", "The bands have a gap of 0.64 eV, against a gap of 0.65 eV without spin–orbit coupling.", "Within 0.3 eV of their bottom, the conduction bands have minima at Γ (one valley).", "The undoped values hang on the gap, and the coefficient above all on the assumption that electrons and holes have the same relaxation time. At 600 K they hold only for a perfect crystal, since a real one's defects can outnumber so few carriers. At 300 K the gap is too wide for the sums to give them.", "A null Seebeck coefficient at one doping is where the Fermi level would lie over 0.5 eV beyond the gap, which wasn't calculated."]}, "run_times": {"this_property": ["r²SCAN single point, 2 runs (8 atoms): 9 s (48 k-points) and 16 s (200 k-points) on 4 vCPUs (AMD EPYC).", "r²SCAN single point with band energies, 2 runs (8 atoms, 128 k-points): 13 s (bands at 4 k-points) and 28 s (bands at 115 k-points) on 4 vCPUs (AMD EPYC).", "r²SCAN+SOC single point with band energies, 4 runs (8 atoms, 96 k-points): from 18 s (bands at 29 k-points) to 23 s (bands at 70 k-points) on 16 vCPUs (AMD EPYC), summing to 84 s.", "BoltzTraP2, band interpolation and Boltzmann transport (8 atoms, 10 bands, 189 irreducible k-points): 12 s on 4 vCPUs (AMD EPYC).", "BoltzTraP2, band interpolation and search for valleys (8 atoms, 10 bands, 189 irreducible k-points): 11 s on 4 vCPUs (AMD EPYC).", "Together these used 28 vCPU-minutes."]}}